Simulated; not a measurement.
{"formula": "Sr6Ir(CN2)2N3", "space_group": "P2_12_12", "property": "band gap", "method": {"name": "HSE06, without phonons or spin–orbit coupling", "program": "dft", "known_error": "In our one test on a magnet of a 4d or 5d metal HSE06's gap was about 2 eV wider than the measured one, and in 44 magnetic insulators of 3d metals it missed by 0.7 eV on average."}, "notes": ["Whether the gap is direct is judged in the zone of the magnetic cell, which is twice as large as the crystal's primitive cell and folds its bands.", "Spin–orbit coupling, which is left out, may change this gap.", "An atomic sphere holds only a third to three quarters of a 4d or 5d ion's spin.", "The remaining notes are on the crystal's structure and ground state.", "The magnetic orders were compared without spin–orbit coupling, which is strong on Ir, and can change which is lowest.", "r²SCAN can choose the wrong magnetic order, or give one to a crystal that really has none."], "caution": "The crystal's structure or ground state is in some doubt; see the notes after the results.", "values": {"band_gap_eV": 1.71, "gap_type": "direct", "least_direct_gap_eV": 1.71, "band_gap_with_spin_orbit_eV": null, "sizes_of_the_largest_moments_within_atomic_spheres_μB": {"Ir": 0.76, "N": 0.27}}, "structure": {"cell": {"a": 9.947, "b": 14.644, "c": 3.866}, "sites": [["Sr", "4c", 0.0698, 0.3898, 0.4423], ["Sr", "4c", 0.0938, 0.836, 0.9918], ["Sr", "4c", 0.2444, 0.5591, 0.9437], ["Ir", "2a", 0, 0, 0.5196], ["C", "4c", 0.2287, 0.2212, 0.6825], ["N", "2b", 0, 0.5, 0.9366], ["N", "4c", 0.1348, 0.2483, 0.8619], ["N", "4c", 0.1691, 0.6948, 0.4689], ["N", "4c", 0.1772, 0.9444, 0.5266]], "relaxed_in": "r²SCAN", "starting_structure": "a guess, made by putting other elements into another crystal's structure, and relaxing or resizing it with learned potentials"}, "ground_state": {"method": "r²SCAN", "program": "dft", "energy_above_hull_meV_per_atom": 0, "band_gap_eV": 1.08, "band_gap_with_spin_orbit_eV": 0.95, "magnetic_order": "antiferromagnetic"}, "notes_on_the_results": {"notes": ["HSE06 with spin–orbit coupling isn't set up here for magnets. The change that the coupling makes in r²SCAN would leave a gap of 1.59 eV, but what it does to this partly filled shell there needn't hold in HSE06.", "The remaining notes are on the crystal's structure and ground state.", "The ground state's band edges weren't searched for again with spin–orbit coupling, so its gap with that may be too wide."]}, "run_times": {"this_property": ["HSE06 single point with band energies (64 atoms, 4 k-points, bands at 6 k-points, spin-polarised): 1.7 min on 32 vCPUs (AMD EPYC)."]}}